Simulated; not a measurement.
{"formula": "Ba3Fe2Ga2Al2O12", "space_group": "P2_1", "property": "altermagnetism and spin splitting", "method": {"name": "r²SCAN+U (U = 2.5 eV on Fe)", "program": "dft", "known_error": "Its classing of a given order agreed with a second analysis for all 137 antiferromagnets in our tests, and r²SCAN overstated the largest splitting by 40% in the one metal that we set against photoemission (Yang et al., arXiv:2405.12575)."}, "notes": ["These values belong to the calculated collinear order, which may well not be the real one, and another order would have others.", "The remaining notes are on the crystal's structure and ground state.", "In our tests on oxides, the gap in r²SCAN with a U missed measured ones by 0.5 eV on average, and was about as often too wide as too narrow.", "r²SCAN+U can choose the wrong magnetic order, or give one to a crystal that really has none."], "caution": "Some of these results are doubtful; see the notes after them.", "structure": {"cell": {"a": 9.274, "b": 8.824, "c": 9.251, "beta": 119.59}, "sites": [["Ba", "2a", 0.0004, 0.0139, 0.0009], ["Ba", "2a", 0.3315, 0.9879, 0.6595], ["Ba", "2a", 0.3364, 0.5, 0.672], ["Fe", "2a", 0.3403, 0.199, 0.0146], ["Fe", "2a", 0.3303, 0.6936, 0.3422], ["Ga", "2a", 0.0159, 0.304, 0.6768], ["Ga", "2a", 0.3261, 0.7979, 0.006], ["Al", "2a", 0.0106, 0.6948, 0.6728], ["Al", "2a", 0.3127, 0.301, 0.333], ["O", "2a", 0.0749, 0.5051, 0.7163], ["O", "2a", 0.0907, 0.763, 0.5471], ["O", "2a", 0.1018, 0.781, 0.87], ["O", "2a", 0.118, 0.7799, 0.2304], ["O", "2a", 0.2061, 0.2007, 0.4154], ["O", "2a", 0.218, 0.2077, 0.7821], ["O", "2a", 0.2282, 0.283, 0.1163], ["O", "2a", 0.3534, 0.9959, 0.0789], ["O", "2a", 0.2838, 0.4923, 0.3654], ["O", "2a", 0.422, 0.6903, 0.2015], ["O", "2a", 0.4366, 0.7604, 0.8904], ["O", "2a", 0.4729, 0.7591, 0.5611]], "relaxed_in": "r²SCAN+U (U = 2.5 eV on Fe)", "starting_structure": "a calculated one from the Materials Project"}, "values": {"is_altermagnet": true, "largest_spin_moment_within_a_sphere_μB": 3.76, "wave_type": "d", "mean_splitting_in_the_top_1_eV_of_filled_states_eV": 0.012, "mean_splitting_in_the_bottom_1_eV_of_empty_states_eV": 0.002, "largest_splitting_in_those_filled_states_eV": 0.073, "is_clearly_below_other_sorts_of_order": false, "best_other_order_less_best_altermagnet_meV_per_magnetic_atom": 0.0}, "ground_state": {"method": "r²SCAN+U", "program": "dft", "energy_above_hull_meV_per_atom": 32, "magnetic_order": "antiferromagnetic"}, "notes_on_the_results": {"notes": ["In the calculated order, spins are parallel out to 5.18 Å, and opposed in all of the Fe1–Fe2 pairs at 5.34 Å and in all of the Fe2–Fe2 pairs at 5.37 Å. An element's sites are numbered as they come in the structure. The real crystal's pattern can be another.", "It is an altermagnet, of d-wave type. No translation or inversion takes one spin's atoms to the other's, but a twofold screw rotation does. So the two spins' bands are split, with a sign that changes across two surfaces through Γ. Of the orders that were searched, the best that isn't an altermagnet lies within 0.5 meV per Fe of it, which is too close to rank. That compares the best order of each sort on the structure and k-points of the search's rougher runs, and so leaves out what each gains by relaxing. An order that alternates from cell to cell is no altermagnet. For each of the 7 distinct ways to double the cell, the one that is most like this order was also run, with no atom moved from this order's own relaxed structure. The lowest of those, which alternates across the (100) planes, lies within 0.5 meV per Fe of it, which is too close to rank. The energy that is given for the best other order counts the lowest of the doubled cells too.", "The splittings leave out spin–orbit coupling, and are between each band and the same band of the other spin at its k-point. A mean splitting is over a mesh of 251 k-points that is skewed to keep off the planes where symmetry allows no splitting. The largest splitting found in the top 1 eV of the filled states is 0.073 eV, between −0.94 and −0.86 eV from the valence top, at a point near k = (0.58, 0.23, −0.39). Bands are paired in order of energy, which understates a splitting where they cross. Here k is in the reciprocal axes of the conventional cell.", "The remaining notes are on the crystal's structure and ground state.", "The crystal's relaxation moved far from the starting structure."]}, "run_times": {"this_property": ["r²SCAN+U single point with band energies (42 atoms, 64 k-points, bands at 125 k-points, spin-polarised): 3.9 min on 16 vCPUs (AMD EPYC).", "r²SCAN+U single point, 8 runs (spin-polarised): from 72 s (42 atoms, 48 k-points) to 2.5 min (84 atoms, 24 k-points) on 16 vCPUs (AMD EPYC), summing to 17 min.", "Together these used 5.5 vCPU-hours."]}}